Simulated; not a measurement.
{"material": "amorphous Al₆₈Ti₂₀Si₁₂ oxide", "family": "silicate glasses and oxynitrides", "design": {"base": "Al", "second": "Ti", "second_percent": 20, "third": "Si", "third_percent": 12, "fourth": null, "fourth_percent": 0, "nitrogen": 0}, "nominal_atomic_percent": {"Al": 25.56, "O": 62.41, "Si": 4.51, "Ti": 7.52}, "method": "One cell of this glass, which learned potentials quenched from the melt and DFT then relaxed. One cell's values scatter about the glass's. Springs kept the hot anions from pairing. So fast a quench leaves more disorder than a real glass has, and the composition may really crystallise or unmix. VASP then calculated the cells in r²SCAN+rVV10 at one k-point, without spin. A cell counts as relaxed if no force is over 0.15 eV/Å. A learned potential proposes how the ions follow a strain or a field, and directions in which it slides are pinned. That can leave one cell's modulus a fifth too high. The moduli are Voigt's averages, an upper bound. Neighbours are counted within 1.32 times the cation's usual distance to its three nearest anions, and their means are over the cations. The mean bond length averages each kind of bond's median. The formation energy is from the elements' crystals and molecules, whose runs had their own cutoff and k-meshes, with no correction. The electrons' responses are plain r²SCAN's. The spectrum is of independent electrons on a finer mesh, with the empty bands raised by HSE06's shift. Tauc's line is fitted where α is 30,000 to 200,000 per cm, and no gap is given where it ends well below the cells' lowest transitions. The index is at 633 nm, from ε∞ in a finite field, with that spectrum's dispersion.", "check_against_measurements": {"summary": "Against measurements on dense films and bulk glasses of oxides and oxynitrides, this method's mean error, and its root-mean-square error in a change, were: density 1% low and 5% (45 cases); Young's modulus 18% low and 21% (29 cases); index 1% high and 3% (34 cases); dielectric constant κ 3% low and 37% (76 cases); Tauc gap 13% low and 23% (31 cases, and 1 with no value). Over amorphous materials of all sorts, they were 1% high and 2% for 50 bond lengths, and 1% high and 13% for 53 coordination numbers. No formation energy or thermal conductivity was compared.", "properties": {"density": {"bar": "met", "least_change_taken_as_resolved": "12%"}, "Young's modulus": {"bar": "missed, with an error in a change of 21% (23% among films), against a bar of 11% and 64% for predicting no change", "least_change_taken_as_resolved": "26%"}, "refractive index": {"bar": "missed, with an error in a change of 4.1% among films, against a bar of 3.5% and 19% for predicting no change", "least_change_taken_as_resolved": "7%"}, "dielectric constant κ": {"bar": "missed, with an error in a change of 37% (45% among films), against a bar of 15% and 90% for predicting no change", "least_change_taken_as_resolved": "45%"}, "Tauc gap": {"bar": "missed, with an error in a change of 23%, against a bar of 9% and 39% for predicting no change", "least_change_taken_as_resolved": "26%"}, "mean bond length": {"bar": "missed, with an error in a change of 2.7% among films, against a bar of 2% and 22% for predicting no change", "least_change_taken_as_resolved": "4%"}, "mean coordination number": {"bar": "missed, with an error in a change of 13% (15% among films), against a bar of 10% and 69% for predicting no change", "least_change_taken_as_resolved": "17%"}}}, "atoms_in_the_cell": {"Al": 26, "O": 63, "Si": 4, "Ti": 8}, "density_g_per_cm3": 3.414, "youngs_modulus_gpa": 139.696, "mean_coordination": 4.868, "mean_bond_length_angstrom": 1.835, "formation_energy_ev_per_atom": -3.205, "static_dielectric_constant": 13.029, "refractive_index": 1.864, "tauc_gap_ev": 4.238, "bulk_modulus_gpa": 120.491, "shear_modulus_gpa": 53.451, "electronic_dielectric_constant": 3.369, "hse06_gap_between_levels_at_gamma_ev": 3.758, "failures": [], "structure_from_the_learned_potential": {"cubic_cell_side_angstrom": 10.237, "positions_angstrom": {"Al": [[7.692, 3.444, 8.301], [8.746, 2.866, 1.829], [2.115, 8.356, 7.456], [9.389, 0.529, 3.334], [10.013, 7.936, 9.541], [3.429, 5.067, 1.178], [6.115, 4.539, 6.138], [2.706, 8.12, 1.765], [1.849, 9.453, 4.34], [2.178, 6.036, 4.213], [5.632, 7.62, 1.03], [7.075, 8.925, 8.288], [8.779, 7.347, 6.877], [2.112, 1.084, 6.284], [1.374, 9.99, 10.149], [8.618, 0.742, 9.256], [7.121, 0.346, 1.169], [2.981, 4.161, 6.372], [8.185, 5.45, 0.526], [9.418, 0.05, 6.453], [4.766, 10.039, 3.141], [8.422, 7.993, 2.242], [0.471, 2.645, 7.89], [9.982, 7.799, 4.409], [4.553, 2.486, 4.934], [7.707, 2.276, 5.102]], "O": [[8.465, 9.77, 2.124], [9.051, 2.314, 8.484], [9.756, 8.584, 6.087], [8.142, 0.022, 7.605], [2.129, 3.658, 1.699], [5.428, 7.165, 2.944], [5.868, 5.559, 7.586], [0.207, 9.429, 3.69], [3.128, 9.306, 3.061], [7.11, 7.945, 6.514], [0.52, 0.957, 7.153], [0.942, 7.225, 8.249], [3.987, 8.45, 0.595], [3.722, 7.703, 7.818], [4.403, 0.747, 9.454], [5.834, 1.782, 1.035], [10.124, 3.407, 5.14], [2.076, 2.754, 7.004], [7.225, 4.109, 1.599], [4.631, 4.359, 2.297], [7.673, 2.239, 3.247], [8.068, 8.025, 4.022], [5.507, 9.719, 7.503], [3.808, 5.86, 4.873], [5.907, 9.453, 1.931], [8.845, 0.899, 5.02], [9.59, 4.377, 1.376], [9.84, 7.003, 2.72], [1.65, 1.154, 4.52], [7.91, 4.871, 9.196], [2.716, 6.408, 2.373], [9.746, 6.494, 0.267], [7.375, 7.027, 1.187], [6.423, 5.945, 5.008], [10.163, 2.034, 2.697], [6.246, 1.446, 5.643], [9.374, 6.123, 5.7], [6.184, 2.662, 8.792], [9.981, 9.779, 9.56], [8.388, 1.614, 0.651], [3.91, 1.065, 5.99], [4.719, 5.983, 0.273], [1.254, 3.333, 9.417], [5.875, 3.722, 4.313], [2.195, 9.463, 6.108], [7.592, 3.57, 6.436], [1.288, 8.488, 0.819], [1.926, 1.21, 0.597], [5.346, 9.38, 4.82], [8.535, 7.759, 8.539], [1.634, 5.31, 5.87], [0.951, 4.943, 3.478], [7.212, 9.939, 9.79], [5.792, 7.901, 9.267], [1.96, 5.644, 0.192], [2.396, 9.556, 8.763], [4.639, 3.611, 6.393], [3.813, 3.136, 10.163], [3.053, 5.175, 8.045], [1.53, 7.603, 4.524], [0.031, 4.451, 7.558], [2.933, 3.353, 4.559], [4.796, 1.546, 3.384]], "Si": [[2.231, 2.741, 0.35], [5.303, 0.233, 6.106], [5.116, 2.138, 9.821], [0.076, 4.808, 5.947]], "Ti": [[1.417, 5.342, 8.741], [6.506, 7.777, 4.823], [0.59, 5.652, 1.731], [4.265, 9.234, 9.092], [4.736, 6.317, 8.625], [5.078, 5.548, 3.694], [1.261, 2.92, 3.798], [6.003, 3.043, 2.467]]}}, "structure_relaxed_by_dft": {"cubic_cell_side_angstrom": 10.235, "positions_angstrom": {"Al": [[7.686, 3.433, 8.299], [8.75, 2.873, 1.824], [2.114, 8.356, 7.446], [9.405, 0.533, 3.336], [9.981, 7.919, 9.501], [3.438, 5.043, 1.184], [6.113, 4.551, 6.134], [2.72, 8.112, 1.776], [1.857, 9.452, 4.33], [2.196, 6.033, 4.216], [5.64, 7.627, 1.019], [7.063, 8.921, 8.276], [8.743, 7.342, 6.842], [2.107, 1.084, 6.271], [1.366, 9.957, 10.166], [8.614, 0.729, 9.25], [7.114, 0.353, 1.162], [2.973, 4.146, 6.406], [8.186, 5.448, 0.521], [9.409, 0.048, 6.446], [4.773, 10.05, 3.141], [8.404, 8.018, 2.25], [0.473, 2.627, 7.905], [9.987, 7.799, 4.405], [4.551, 2.497, 4.94], [7.714, 2.285, 5.11]], "O": [[8.444, 9.794, 2.146], [9.042, 2.3, 8.471], [9.74, 8.581, 6.077], [8.136, 0.013, 7.599], [2.148, 3.607, 1.744], [5.457, 7.183, 2.942], [5.851, 5.585, 7.564], [0.213, 9.427, 3.687], [3.143, 9.303, 3.063], [7.081, 7.956, 6.494], [0.517, 0.943, 7.147], [0.949, 7.221, 8.244], [3.986, 8.438, 0.59], [3.712, 7.697, 7.828], [4.394, 0.746, 9.47], [5.837, 1.793, 1.038], [10.141, 3.405, 5.122], [2.075, 2.738, 7.018], [7.22, 4.119, 1.592], [4.638, 4.358, 2.309], [7.68, 2.283, 3.259], [8.073, 8.029, 4.029], [5.49, 9.716, 7.508], [3.834, 5.893, 4.862], [5.899, 9.463, 1.918], [8.844, 0.902, 5.015], [9.586, 4.391, 1.4], [9.825, 7.02, 2.704], [1.66, 1.159, 4.502], [7.914, 4.856, 9.193], [2.741, 6.4, 2.377], [9.759, 6.467, 0.224], [7.39, 7.037, 1.177], [6.443, 5.945, 4.994], [10.161, 2.034, 2.693], [6.25, 1.455, 5.645], [9.383, 6.12, 5.691], [6.169, 2.667, 8.784], [9.971, 9.753, 9.563], [8.386, 1.618, 0.642], [3.908, 1.078, 5.99], [4.719, 5.974, 0.275], [1.239, 3.311, 9.441], [5.87, 3.732, 4.324], [2.201, 9.464, 6.097], [7.591, 3.576, 6.439], [1.295, 8.463, 0.841], [1.927, 1.176, 0.62], [5.344, 9.393, 4.814], [8.513, 7.739, 8.511], [1.653, 5.305, 5.86], [0.955, 4.958, 3.469], [7.206, 9.931, 9.788], [5.788, 7.9, 9.266], [1.962, 5.608, 0.221], [2.387, 9.549, 8.767], [4.636, 3.623, 6.399], [3.798, 3.139, 10.175], [3.024, 5.166, 8.067], [1.534, 7.598, 4.507], [0.053, 4.435, 7.553], [2.934, 3.363, 4.566], [4.81, 1.56, 3.387]], "Si": [[2.219, 2.713, 0.375], [5.301, 0.243, 6.11], [5.106, 2.143, 9.826], [0.09, 4.803, 5.939]], "Ti": [[1.388, 5.346, 8.769], [6.491, 7.785, 4.798], [0.579, 5.685, 1.739], [4.258, 9.234, 9.093], [4.721, 6.317, 8.63], [5.097, 5.56, 3.682], [1.283, 2.93, 3.757], [6.015, 3.046, 2.48]]}}, "run_times": ["melt and quench on the learned potential PET-MAD-S 1.6 (with VASP's single points, to correct its pressure), 6 runs (101 to 104 atoms): 3,014 to 3,911 s each on 4 vCPUs (Intel Xeon).", "r²SCAN+rVV10 relaxation in VASP, 6 runs (101 to 104 atoms): 348 to 1,207 s each on 16 vCPUs (AMD EPYC, Intel Xeon).", "r²SCAN response to a field in VASP, 4 runs (101 to 104 atoms): 551 to 1,240 s each on 16 vCPUs (AMD EPYC, Intel Xeon).", "r²SCAN+rVV10 force constants in VASP, 4 runs (101 to 104 atoms): 606 to 1,402 s each on 16 vCPUs (AMD EPYC).", "r²SCAN+rVV10 elastic constants in VASP, 6 runs (101 to 104 atoms): 950 to 1,171 s each on 16 vCPUs (AMD EPYC, Intel Xeon).", "HSE06 levels in VASP, 4 runs (101 to 104 atoms): 158 to 214 s each on 16 vCPUs (AMD EPYC).", "r²SCAN optical spectrum in VASP, 4 runs (101 to 104 atoms): 401 to 1,412 s each on 16 vCPUs (AMD EPYC, Intel Xeon)."]}